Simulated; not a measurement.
{"formula": "Rh6PtSn", "space_group": "C2/m", "property": "electric field gradients and quadrupole couplings", "method": {"name": "r²SCAN", "program": "dft", "known_error": "These runs use the DFT code's usual PAW data, as the ground state did."}, "notes": ["The gradients are for atoms at rest. Vzz is the tensor's principal value of largest size. A site's number counts its element's sites in the structure's order.", "Spin–orbit coupling is left out, which can move the gradients at and beside Pt and Sn. In our tests it moved some heavy elements' by next to nothing, and Bi's in Bi₂Se₃ by over half.", "We haven't compared a gradient at Pt with measurement, so the known error doesn't cover it.", "The gradients are those of the magnetic state, whose order, uneven filling of the orbitals or slight distortion can give a site a gradient or an asymmetry that the structure's symmetry forbids. Where it makes a site's atoms differ, the largest is given."], "caution": "Some of these results are doubtful; see the notes after them.", "structure": {"cell": {"a": 8.63, "b": 3.9, "c": 7.781, "beta": 116.84}, "sites": [["Rh", "4i", 0.2483, 0, 0.3719], ["Rh", "4i", 0.25, 0, 0.8759], ["Rh", "4i", 0.5, 0, 0.2442], ["Pt", "2a", 0, 0, 0], ["Sn", "2c", 0, 0, 0.5]], "relaxed_in": "r²SCAN", "starting_structure": "a calculated one from the Alexandria database"}, "values": {"sites": {"Rh1": {"Vzz_1e21_V_per_m2": 1.58, "asymmetry": 0.84}, "Rh2": {"Vzz_1e21_V_per_m2": 1.29, "asymmetry": 0.63}, "Rh3": {"Vzz_1e21_V_per_m2": -0.65, "asymmetry": 0.69}, "Pt": {"Vzz_1e21_V_per_m2": -4.03, "asymmetry": 0.02, "Vzz_axis": "towards a neighbouring Rh"}, "Sn": {"Vzz_1e21_V_per_m2": 1.57, "asymmetry": 0.8}}}, "ground_state": {"method": "r²SCAN", "program": "dft", "energy_above_hull_meV_per_atom": 40, "magnetic_order": "ferromagnetic", "kind_of_order_is_decided_in_this_method": false}, "notes_on_the_results": {"notes": ["By Löwdin's projections in the DFT code, Pt's d orbitals hold 8.86 electrons, and dxy + dx²−y² − (dxz + dyz)/2 − dz² is −0.06, with z along the axis of Vzz. These counts move charge from anions to cations, so they compare only between sites with like neighbours, and to about 0.03 electron. A positive imbalance makes Vzz more positive, but uneven p orbitals, which aren't counted, often outweigh it.", "The gradient at Pt is what is left of large parts that cancel.", "At Rh1, Rh2, Rh3 and Sn, a coarser mesh of k-points may change the gradient by up to a quarter, or by 0.04 × 10²¹ V/m² where it is small.", "Where the asymmetry is near 1, Vzz's sign and axis say little.", "The remaining notes are on the crystal's structure and ground state.", "The magnetic order is undecided, since the lowest states are too close to rank with confidence. DFT often gives a metal weak moments that the real one lacks, so this one's may not be real.", "Spin–orbit coupling takes the ground state's largest spin moment from 0.28 to 0.15 μB."]}, "run_times": {"this_property": ["r²SCAN single point with electric field gradients (8 atoms, 3,600 k-points, spin-polarised): 4.5 min on 16 vCPUs (Intel Xeon).", "r²SCAN single point with electric field gradients on a coarser k-mesh as a check (8 atoms, 1,728 k-points, spin-polarised): 80 s on 16 vCPUs (Intel Xeon).", "r²SCAN single point (8 atoms, 810 k-points, spin-polarised): 74 s on 16 vCPUs (AMD EPYC).", "Together these used 1.9 vCPU-hours."]}}